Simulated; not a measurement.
{"formula": "Sr2MgNi3Ge4", "space_group": "P-4m2", "property": "plasma frequency and Fermi velocity", "method": {"name": "r²SCAN", "program": "The DFT code and BoltzTraP2 26.3.1", "known_error": "In our tests on 28 metals, its plasma frequencies missed the measured ones by 13% in the median and were mostly too high, most of all in the magnets Fe and FeSn, at 1.7 and 2.6 times the measured."}, "notes": ["BoltzTraP2 interpolated the bands from 720 irreducible k-points. The sums over the Fermi surface are at 300 K, without spin–orbit coupling. The plasma frequency is Drude's, unscreened. All electrons are taken to have one mean free path λ, which isn't calculated. Correlations that make electrons heavier are left out."], "values": {"plasma_frequency_eV": 4.38, "rms_fermi_velocity_1e5_m_per_s": 5.17, "resistivity_times_mean_free_path_1e-16_ohm_m2": 13.8, "lowest_plasma_frequency_eV": 3.19, "highest_plasma_frequency_eV": 4.87, "resistivity_times_mean_free_path_along_best_axis_1e-16_ohm_m2": 11.3, "resistivity_times_mean_free_path_along_worst_axis_1e-16_ohm_m2": 24.9}, "structure": {"cell": {"a": 4.248, "c": 10.208}, "sites": [["Sr", "2g", 0, 0.5, 0.2587], ["Mg", "1a", 0, 0, 0], ["Ni", "1b", 0.5, 0.5, 0], ["Ni", "2g", 0, 0.5, 0.6131], ["Ge", "1c", 0.5, 0.5, 0.5], ["Ge", "1d", 0, 0, 0.5], ["Ge", "2g", 0, 0.5, 0.8524]], "relaxed_in": "r²SCAN", "starting_structure": "a calculated one from the Alexandria database"}, "ground_state": {"method": "r²SCAN", "program": "dft", "energy_above_hull_meV_per_atom": 75, "magnetic_order": "none"}, "notes_on_the_results": {"notes": ["The plasma frequency is 4.87 eV in the ab plane and 3.19 along c, with a root mean square of 4.38. On their own k-mesh, these sums have 0.51 states per eV and atom at the Fermi level.", "The resistivity times λ is 11.3 × 10⁻¹⁶ Ω m² in the ab plane and 24.9 along c, with a harmonic mean of 13.8."]}, "run_times": {"this_property": ["r²SCAN single point with band energies (10 atoms, 256 k-points, bands at 50 k-points): 24 s on 4 vCPUs (AMD EPYC).", "r²SCAN single point with band energies, 6 runs (10 atoms, 256 k-points): from 15 s (bands at 126 k-points) to 36 s (bands at 320 k-points) on 16 vCPUs (AMD EPYC), summing to 2.7 min.", "BoltzTraP2, band interpolation and Boltzmann transport, 4 runs (10 atoms, 7 bands): from 6 s (50 irreducible k-points) to 8 s (720 irreducible k-points) on 4 vCPUs (AMD EPYC), summing to 26 s.", "Together these used 46 vCPU-minutes."]}}